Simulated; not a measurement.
{"formula": "Ga3O3(AsO4)", "space_group": "R3m", "property": "band gap under pressure", "method": {"name": "r²SCAN, from cells of slightly less and more volume with the shape and atoms relaxed, at 0 K", "program": "dft", "known_error": "In our tests of r²SCAN on nine mostly stiff crystals without moments, the gap's dE/d ln V was on average 1.0 eV from the measured one and its dE/dP 7 meV per GPa, though a soft crystal's error per GPa can be many times that."}, "notes": ["The remaining notes are on the crystal's structure and ground state.", "The gap in r²SCAN is typically 20 to 30% too narrow, by our tests."], "values": {"gap_slope_with_pressure_meV_per_GPa": 51.6, "gap_slope_with_log_volume_eV": -8.23, "least_direct_gap_slope_with_log_volume_eV": -7.59, "hydrostatic_bulk_modulus_GPa": 160}, "structure": {"cell": {"a": 8.02, "c": 6.842}, "sites": [["Ga", "9b", 0.1281, 0.8719, 0], ["As", "3a", 0, 0, 0.5887], ["O", "3a", 0, 0, 0.8407], ["O", "9b", 0.2064, 0.7936, 0.7751], ["O", "9b", 0.2168, 0.7832, 0.2048]], "relaxed_in": "r²SCAN", "starting_structure": "a calculated one, made by putting other elements into a structure from the Materials Project or the Crystallography Open Database and relaxing it with the learned potential PET-OMat"}, "ground_state": {"method": "r²SCAN", "program": "dft", "energy_above_hull_meV_per_atom": 16, "band_gap_eV": 3.42, "magnetic_order": "none"}, "notes_on_the_results": {"notes": ["With 2% less and more volume (steps of 0.02 in ln V), and the shape and atoms relaxed, the pressure changes by +3.32 and −3.07 GPa, which is a bulk modulus of 160 GPa. Each 1% of volume changes a by 0.38% and c by 0.24%.", "The r²SCAN gap changes by +161 meV when squeezed and by −168 meV when stretched, so dE/d ln V is −8.23 eV and dE/dP is 51.6 meV per GPa.", "The least direct gap changes by +148 meV when squeezed and by −156 meV when stretched, so its dE/d ln V is −7.59 eV and its dE/dP is 47.6 meV per GPa."]}, "run_times": {"this_property": ["r²SCAN relaxation in a fixed cell, 5 runs (11 atoms, 7×7×7 k-mesh): from 7 s (1 step) to 12 s (5 steps) on 16 vCPUs (AMD EPYC), summing to 46 s.", "r²SCAN single point with band energies, 3 runs (11 atoms, 100 k-points): from 9 s (bands at 29 k-points) to 10 s (bands at 45 k-points) on 4 vCPUs (AMD EPYC), summing to 28 s.", "Together these used 14 vCPU-minutes."]}}